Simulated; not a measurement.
{"formula": "Bi2OS2", "space_group": "P4/nmm", "property": "a calculation that gave no result", "of": {"calculation": "a search for hops corrected in HSE06", "settings": {"ion": "Bi", "by": "vacancy", "directions": 1}}, "method": {"name": "a search for hops corrected in HSE06, for the crystal as relaxed in r²SCAN+rVV10", "program": "dft"}, "notes": ["The remaining notes are on the crystal's structure and ground state.", "The ground state's two gaps alone don't show whether spin–orbit coupling has inverted the bands.", "Without spin–orbit coupling, the gap in r²SCAN+rVV10 of a compound of Pb, Bi or Po can be far wider than the real one, as it is in PbTe and Bi₂Te₃.", "With spin–orbit coupling a gap in r²SCAN+rVV10 is usually too narrow, unless the bands are inverted, so it needn't be nearer the real one than the gap without."], "structure": {"origin_choice": 2, "cell": {"a": 3.948, "c": 13.912}, "sites": [["Bi", "2c", 0.25, 0.25, 0.0898], ["Bi", "2c", 0.25, 0.25, 0.6331], ["O", "2a", 0.75, 0.25, 0], ["S", "2c", 0.25, 0.25, 0.3924], ["S", "2c", 0.25, 0.25, 0.813]], "relaxed_in": "r²SCAN+rVV10", "starting_structure": "a calculated one from the Materials Project"}, "ground_state": {"method": "r²SCAN+rVV10", "program": "dft", "energy_above_hull_meV_per_atom": 0, "magnetic_order": "none"}, "notes_on_the_results": {"notes": ["No barrier is given for Bi by vacancies, since DFT moves the atoms at the two ends of one hop by over a third of its length in all, so one end may have slid into the other. The search ran in the learned potential PET-OMat, in a supercell of 80 atoms that repeats every 11.2 Å, with the crystal's lattice held. The vacancy is made by removing Bi³⁺, against a uniform background charge. A real vacancy may take a lower charge than that. The lattice is r²SCAN+rVV10's, and HSE06's own could give another barrier. Nothing is added to HSE06 for the dispersion forces that the ground state's method has. r²SCAN+rVV10 by the DFT code ran first, and put the saddle that seems to limit the path at 0.64 eV, with no correction for the cell's size. That isn't HSE06's value. As the potential relaxes it in this supercell, without DFT, the vacancy is lowest at Bi2. It is 0.19 eV higher when split, with one Bi between two empty sites, Bi2 and Bi2, that lie 3.95 Å apart (that Bi has 4 S at 2.59 to 2.65 Å and 2 Bi at 3.76 Å); and 2.11 eV higher at Bi1. In HSE06, Bi2 is the lowest, and the split form on Bi2/Bi2 is 0.63 eV higher. As DFT relaxed the split form on Bi2/Bi2, an atom moved 0.8 Å, so its energy may be another form's. Energies are counted from the vacancy's lowest form, and the potential's values, in the same supercell, are in brackets. Those, and the lengths of the hops, come from structures that the potential relaxed and DFT didn't. The vacancy's hop calculated in HSE06 is one from Bi2 to the split form on Bi2/Bi2, of 2.05 Å, with its saddle at 0.68 eV (0.39). The potential's own energies, on structures that it relaxed and DFT didn't, give 0.39 eV in this supercell. Taken as they stand, DFT's give a path in the ab plane at 0.68 eV. That figure fails a check, so it may be far off, and doesn't count as a value. Within one search, any second potential only recalculates the energies, with no atom moved, and its figures aren't given here."]}, "run_times": {"this_calculation": ["HSE06 single point, 11 runs: from 11 s (10 atoms, 36 k-points) to 1.9 min (79 atoms, 1 k-point, charged cell) on 16 vCPUs (AMD EPYC), summing to 16 min.", "r²SCAN+rVV10 single point (10 atoms, 36 k-points): 4 s on 4 vCPUs (AMD EPYC).", "r²SCAN+rVV10 single point, 9 runs (79 atoms, 1 k-point, charged cell): 12 to 19 s each on 16 vCPUs (AMD EPYC), summing to 2.1 min.", "The learned potential PET-MAD, relaxations and nudged elastic bands for a vacancy's hops (79 atoms, at least 4 paths, minima and saddles relaxed again with 319 atoms): 14 min on 16 vCPUs (AMD EPYC).", "The learned potential PET-OMat, relaxations and nudged elastic bands for a vacancy's hops (79 atoms, at least 1 path, minima and saddles relaxed again with 319 atoms): 2.7 min on 16 vCPUs (AMD EPYC).", "The learned potential PET-OMat, finite-difference Hessian to precondition DFT's steps, 3 runs (79 atoms): 40 to 43 s each on 4 vCPUs (AMD EPYC), summing to 2.0 min.", "Together these used 9.6 vCPU-hours."]}}